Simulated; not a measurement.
{"formula": "TlEuMo2O8", "space_group": "P4/nnc", "property": "band gap", "method": {"name": "HSE06, without phonons or spin–orbit coupling", "program": "dft", "known_error": "We have no test on trivalent europium, whose empty 4f level may set the gap, and in our tests on three chalcogenides of divalent europium, whose gaps start from 4f levels, HSE06 was 1 to 1.5 eV narrower than the measured gap."}, "notes": ["The least direct gap is taken within one spin.", "HSE06 with spin–orbit coupling isn't set up here for magnets.", "Spin–orbit coupling, which is left out, splits a partly filled f shell, and may change this gap markedly.", "The remaining notes are on the crystal's structure and ground state.", "r²SCAN puts Eu's filled 4f levels too high, which narrows the gap of a compound of divalent Eu or closes it, and its volume can be 5% too small. It also binds trivalent Eu too weakly, by about 0.6 eV for each Eu atom beyond its usual error, in our test against measurement.", "r²SCAN can choose the wrong magnetic order, or give one to a crystal that really has none."], "caution": "The crystal's structure or ground state is in some doubt; see the notes after the results.", "values": {"band_gap_eV": 2.75, "gap_type": "between opposite spins", "valence_top_at": "A", "conduction_bottom_at": "Γ", "least_direct_gap_eV": 2.94, "least_direct_gap_at": "A", "band_gap_with_spin_orbit_eV": null}, "structure": {"origin_choice": 2, "cell": {"a": 6.261, "c": 9.482}, "sites": [["Tl", "2a", 0.25, 0.25, 0.25], ["Eu", "2b", 0.25, 0.25, 0.75], ["Mo", "4d", 0.25, 0.75, 0], ["O", "16k", 0.0537, 0.637, 0.1116]], "relaxed_in": "r²SCAN", "starting_structure": "a calculated one from the Materials Project"}, "ground_state": {"method": "r²SCAN", "program": "dft", "energy_above_hull_meV_per_atom": 0, "band_gap_eV": 0.47, "band_gap_with_spin_orbit_eV": 0.49, "magnetic_order": "ferromagnetic", "kind_of_order_is_decided_in_this_method": false}, "notes_on_the_results": {"notes": ["The valence top is in the minority spin, and the conduction bottom in the other.", "The remaining notes are on the crystal's structure and ground state.", "Its Eu has a moment of about 6 μB, which marks it as trivalent, or nearly so. The real trivalent ion has no moment in its ground state, since its orbital moment, which is left out here, cancels its spin. r²SCAN also puts its one empty majority-spin 4f level at or just above the Fermi level, which closes any real gap or makes it far too narrow.", "The magnetic order is undecided, since the lowest states are too close to rank with confidence.", "The gap depends on the order: in r²SCAN and on the same k-points, another state, with opposed spins and no net moment, has a gap that is 0.16 eV wider."]}, "run_times": {"this_property": ["HSE06 single point with band energies (24 atoms, 32 k-points, bands at 2 k-points, spin-polarised): 52 s on 16 vCPUs (AMD EPYC)."]}}